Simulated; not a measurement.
{"material": "Cmc2₁ Si₂N₂O(100) on Fm-3m Pd(111)", "what": "A dielectric film's permittivity, and the inverse capacitance of its ideal interface, calculated in r²SCAN+rVV10", "check_against_measurements": "The interface capacitance from this method failed its check against measurements, so it is only an ideal, abrupt interface's and shouldn't be taken for a real device's. On six measured capacitors it did worse than guessing, being about 60 m²/F too low for two of amorphous Al₂O₃, for which sapphire stood in, and from 7 too low to 9 too high for the others. The permittivities were far better than guessing, but also missed the bars that were set beforehand: the static one through a few crystals with soft modes, and the electronic one narrowly.", "cell": {"method": "Both lattices are from r²SCAN+rVV10 in VASP, and the electrode is strained to fit the film. This is the pair's smallest fit, whose faces needn't be those that would grow. The learned potential PET-MAD, with D3's dispersion, relaxed 32 placings and chose the endings and how the two lie. r²SCAN+rVV10 in our DFT code then relaxed the stack to 0.01 eV/Å, within any symmetry that it nearly had, and with the electrode's last 3 Å held where that potential left it. The DFT runs have no spin. It wasn't searched for unstable modes, and nothing tests whether the two would react.", "film": {"bulk_lattice_lengths_A": [8.874, 5.489, 4.849], "atoms": 50, "thickness_between_outer_atoms_A": 22.1, "plane_at_the_interface_before_relaxing": "1 O"}, "electrode": {"bulk_lattice_lengths_A": [3.897, 3.897, 3.897], "atoms": 20, "thickness_between_outer_atoms_A": 9.2, "plane_at_the_interface_before_relaxing": "4 Pd", "strain_in_the_plane": "+1.6% and −0.4%"}, "shortest_distance_across": "2.06 Å, from the electrode's Pd to the film's O"}, "with_frozen_ions": {"method": "r²SCAN+rVV10, with electrons and then holes drawn in by a charged sheet over the film. The ions are frozen.", "program": "our DFT code", "no_value": "The gate changed the filling of the film's own levels by more than our limit, which is 2% of the added carriers, with both electrons and holes. That says nothing of a real stack's leakage, since this functional's gaps are too narrow and the levels may belong to the film's cut faces."}, "bulk_crystal": {"method": "The dielectric response of the film's bulk crystal in r²SCAN+rVV10, along the film's normal, at 0 K and in a fixed cell", "program": "our DFT code", "known_error": "Against measurements, the electronic value was 5% too high on average (41 crystals). The static one was a median of 5% off (43), but up to 60% too high where a mode is soft, and over three times too high in rutile.", "pressure_at_this_lattice_GPa": -0.4, "static_permittivity": 5.38, "electronic_permittivity": 3.03}, "structure": {"about": "As relaxed above. The first 50 atoms are the film's.", "cell_in_the_plane_A": [[4.849, 0.0], [0.0, 5.489]], "symbols": "O Si Si N N N N Si Si O O Si Si N N N N Si Si O O Si Si N N N N Si Si O O Si Si N N N N Si Si O O Si Si N N N N Si Si O Pd Pd Pd Pd Pd Pd Pd Pd Pd Pd Pd Pd Pd Pd Pd Pd Pd Pd Pd Pd", "positions_A": "0.28 1.58 38.32; 0.00 1.91 36.86; 2.35 3.53 36.34; 3.17 2.11 36.29; 0.71 3.49 36.29; 0.70 0.77 35.66; 3.15 4.88 35.81; 2.36 0.88 35.39; -0.02 4.75 35.38; 0.16 4.32 33.82; 2.68 1.16 33.81; 4.79 4.67 32.25; 2.38 0.84 32.25; 3.12 4.82 31.88; 0.70 0.70 31.90; 0.70 3.44 31.31; 3.12 2.07 31.31; 2.37 3.59 30.94; 4.80 1.92 30.95; 0.21 1.57 29.39; 2.64 3.93 29.38; 4.79 1.92 27.82; 2.37 3.58 27.81; 3.12 2.07 27.45; 0.69 3.44 27.47; 0.69 0.69 26.87; 3.12 4.82 26.87; 2.37 0.84 26.50; 4.79 4.67 26.52; 0.21 4.31 24.96; 2.63 1.19 24.94; 4.79 4.64 23.39; 2.37 0.82 23.38; 3.12 4.79 23.04; 0.69 0.67 23.03; 0.69 3.41 22.46; 3.12 2.04 22.41; 2.36 3.56 22.08; 4.80 1.90 22.07; 0.28 1.57 20.52; 2.56 3.95 20.52; -0.05 1.86 18.95; 2.35 3.53 18.97; 3.10 2.00 18.73; 0.70 3.36 18.51; 0.69 0.61 18.00; 3.13 4.75 18.03; 2.38 0.78 17.74; 4.78 4.58 17.51; 2.80 1.25 16.25; 3.76 2.70 6.00; 4.57 1.33 8.24; 2.99 4.08 10.48; 3.84 2.74 12.72; 2.19 2.77 14.92; 3.76 5.45 6.00; 4.57 4.07 8.24; 2.99 1.34 10.46; 3.86 5.45 12.69; 2.20 5.38 14.81; 1.33 4.08 6.00; 2.15 2.70 8.24; 0.58 5.44 10.47; 1.39 4.07 12.74; 4.67 4.12 15.22; 1.33 1.33 6.00; 2.15 5.45 8.24; 0.57 2.71 10.47; 1.41 1.35 12.66; 4.69 1.35 14.91"}, "run_times": ["structure search with the learned potential PET-MAD and D3 (70 atoms): 145 s on 16 vCPUs (Intel Xeon).", "r²SCAN+rVV10 relaxation of the stack in our DFT code (70 atoms): 283 s on 16 vCPUs (AMD EPYC).", "r²SCAN+rVV10 gating of the stack with frozen ions in our DFT code, 2 runs (70 atoms): 328 to 418 s each on 16 vCPUs (AMD EPYC).", "r²SCAN+rVV10 dielectric response of the bulk crystal in our DFT code (10 atoms): 39 s on 16 vCPUs (AMD EPYC)."]}